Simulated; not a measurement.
{"formula": "RbCdRhF6", "space_group": "Imma", "property": "Bader charges", "method": {"name": "r²SCAN, with Bader's analysis of the density", "program": "our DFT code", "known_error": "In our tests on over 100 crystals, our DFT code's and VASP's mean charges of an element differed by 0.01 e in the median, and by about 0.3 e at most, in perchlorates, where our DFT code's match a calculation with all the electrons."}, "notes": ["Sites are numbered by element in the order of the structure's list, and are given only where an element's atoms differ by 0.05 e or more.", "A Bader charge is not an oxidation state: in a salt it's usually smaller, and in an alloy it also counts how the atoms share the space.", "Our own script averages the atoms' charges, and gives any maximum of the density on a bond between two like atoms of a non-metal or metalloid to those atoms.", "The remaining notes are on the crystal's structure and ground state.", "In our tests on compounds of Rh, Ir, Pd, Pt or Au with oxygen or a halogen, the gap in r²SCAN was typically 30 to 50% narrower than HSE06's, which may itself be too wide."], "values": {"mean_charges_e": {"Rb": 0.95, "Cd": 1.51, "Rh": 1.68, "F": -0.69}, "charges_of_unlike_sites_e": {"F1": -0.62, "F2": -0.77, "F3": -0.69}, "mean_basin_volumes_Å3": {"Rb": 31.1, "Cd": 14.4, "Rh": 12.2, "F": 15.6}}, "structure": {"cell": {"a": 7.555, "b": 7.605, "c": 10.693}, "sites": [["Rb", "4e", 0, 0.25, 0.621], ["Cd", "4a", 0, 0, 0], ["Rh", "4c", 0.25, 0.25, 0.25], ["F", "4e", 0, 0.25, 0.3061], ["F", "4e", 0, 0.25, 0.9005], ["F", "16j", 0.2296, 0.0624, 0.1235]], "relaxed_in": "r²SCAN", "starting_structure": "a calculated one from the Alexandria database"}, "ground_state": {"method": "r²SCAN", "program": "our DFT code", "energy_above_hull_meV_per_atom": 32, "magnetic_order": "none"}, "run_times": {"this_property": ["Our DFT code, r²SCAN single point with Bader charges (18 atoms, 5×5×5 k-mesh): 50 s on 4 vCPUs (Intel Xeon)."]}}